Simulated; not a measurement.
{"film": "amorphous In–Ga oxide (In:Ga = 1:2)", "defect": "an oxygen vacancy", "method": "Plane-wave PAW DFT in VASP 6.6.1, with the potentials In_d, Ga_d_GW, Zn, O and H, at 450 eV, in a periodic amorphous cell of about 72 metal atoms, made self-consistent at the one k-point (¼, ¼, ¼). Each run begins with a rough one in PBEsol, which in a charged cell gives a BRMIX warning, as it starts from neutral atoms. Every run is a single point at a structure that r²SCAN relaxed in our DFT code, in a cell that a learned potential had quenched. A defect's structure is a minimum from a search about one site. It needn't be the lowest there, nor its charge the stable one. The cell has one defect for about 100 O, and a uniform background cancels any charge. Its O are matched to the perfect film's by the least movement, which also names any vacant site, and a distance from the defect is from the nearest of that site and its H. r²SCAN and LAK are meta-GGAs, and HSE06 is a screened hybrid. A shift is a core electron's binding energy, as XPS sees it, less its element's mean in the perfect cell. An initial-state shift has no hole, and is that of the depth of r²SCAN's 1s level, for the metals too. A shift with the hole comes from the cost in total energy of taking an electron from one atom's O 1s, In 3d, Ga 2p or Zn 2p shell and out of the cell, while the valence electrons relax, without spin, and the atoms and the other core electrons are held. That cost less the 1s level's depth is set against its mean over eight O, or two atoms of that metal, drawn at random from the perfect cell, and the difference is added to the initial-state shift. A defect's cell is aligned with the perfect one on the levels of the half of the atoms that lie furthest from the defect. The atoms described are any hydroxyl's O, the nearest metal to any H on metal and, where electrons are trapped, the nearby metal or pair of metals whose spheres gain most s electrons in r²SCAN. Beside an H, those must also match the metals that hold the electrons in our DFT code. If that leaves no O or no metal, the most changed one is added, which is that within 4 Å whose 1s level the defect moves most, up or down. In, Ga and Zn count as bonded to O within 2.65, 2.35 and 2.5 Å, and to H within 2.45, 2.2 and 2.25, and H to O within 1.3.", "film's_making": "The film is modelled by 8 cubic, periodic and stoichiometric cells of 180 atoms, with no surface and no hydrogen of their own. A learned potential cooled each from a melt, at 10 K/ps from 1,900 to 700 K, at no pressure. r²SCAN relaxed the cells to zero pressure, though a cube keeps a shear stress of about 1 GPa, and aged them: it put a vacancy (neutral, and +2) or a proton at each O, or a hydride beside each metal atom, relaxed, undid that and relaxed again, and kept any form that was over 0.04 eV lower with no O–O or metal–metal bond. A wider search can still find lower ones. A sputtered or ALD film isn't made so, and its structure may differ.", "known_errors": "An initial-state shift can have the wrong sign beside a defect: in our first 450 or so defects, r²SCAN's hole added 0.4 to 1.0 eV at a hydroxyl, and took 0.3 to 1.0 eV from a metal with trapped electrons, 0.2 ± 0.1 from a hydride's metal and 0.1 ± 0.2 from an O beside a vacancy. Beside a charged defect that was alone, with no free carriers, the shifts would be roughly 0.2 eV higher for each positive charge and lower for each negative one, which can be 100% of them, and that isn't added. The few drawn atoms leave the zero of the shifts with a hole unsure by about 0.04 eV, or 8% of a shift of 0.5 eV. In five defects' cells, a cutoff of 600 eV or four k-points moved r²SCAN's shifts by at most 0.01 eV, or 2% of their mean size. Between gases, such shifts were within about 5% of those of PySCF with all electrons, though each metal had only two or three gases. No larger cell was tried, and no second code has repeated a film.", "lab_check": "Against hydroxyls' measured O 1s shifts in eight crystalline hydroxides and oxyhydroxides, r²SCAN's were 14% (0.16 eV) off on average, mostly too small, which passes our bar of 25%. LAK's and HSE06's were 12% off. In amorphous InGaZnO₄, ZnGa₂O₄ and ZnAl₂O₄, seven separations of O 1s from a metal's line, less the same in that metal's own oxide, were 92% (0.23 eV) off in r²SCAN, which misses that bar, though the sources themselves scatter by 0.1 to 0.3 eV. The shifts of metal–metal bonds in GaSe and InSe had the right sign and were 33% too small, but are too few for a test. No shift at a vacancy or a hydride was checked.", "series": "XPS shifts: oxygen vacancies in amorphous In–Ga oxide (In:Ga = 1:2)", "cell": {"name": "cell 3, site 121", "atoms_with_no_defect": "In24 Ga48 O108", "side_Å": 12.97, "film's_density_g/cm³": 5.82}, "charge": "+2", "metals_about_the_vacant_site_in_the_perfect_film": "InGa2", "atoms_within_4_Å_of_the_defect_or_described_below,_by_their_numbers_in_this_cell,_xyz_in_Å": "the vacant site: 0.00 0.00 0.00; O 94: 0.58 -1.17 0.61; Ga 48: -0.20 0.19 1.71; Ga 50: -1.14 0.83 -1.41; O 137: -1.46 -0.96 -1.27; O 164: 0.56 0.93 -2.25; O 135: -1.69 1.86 0.04; In 18: 2.33 -0.92 -0.43; O 112: 0.35 1.97 1.72; O 123: -2.01 -0.27 1.83; O 114: 2.77 1.07 0.25; Ga 34: 0.15 -2.98 0.10; Ga 51: -2.67 -1.42 0.27; O 170: 0.71 -0.29 3.26; O 166: -1.59 -2.97 0.88; O 144: 2.39 -1.21 -2.47; Ga 38: 1.06 -0.46 -3.49; Ga 28: -3.24 1.30 1.23; In 16: 2.15 2.98 0.84; O 84: -2.34 1.61 -2.58; Ga 44: 1.76 2.33 -2.50; O 91: -3.85 0.02 -0.07; O 81: 1.99 -3.22 -0.78; Ga 47: -1.54 -2.28 -2.73; O 174: -0.85 -3.54 -1.44", "about_this_form": ["A wider search in r²SCAN has since found a lower form at this site and charge."], "atoms": [{"line": "O 1s of atom 94", "is": "the most changed O within 4 Å", "neighbours_(and_how_many_O_each_metal_has)": "Ga at 1.91 Å (4 O), Ga at 1.93 Å (5 O), In at 2.05 Å (5 O)", "from_the_defect_Å": 1.44, "in_the_perfect_film": "Ga at 1.86 Å (5 O), In at 2.09 Å (5 O), In at 2.10 Å (5 O)", "moved_from_there_Å": 1.28, "initial-state_shift_in_r²SCAN_eV": 0.55, "of_which_the_change_from_the_perfect_film_eV": 0.97, "shift_with_the_hole_eV": {"r²SCAN": 0.55, "LAK": 0.58, "HSE06": 0.58}}, {"line": "Ga 2p of atom 50", "is": "the most changed metal within 4 Å", "neighbours": "O at 1.81, 1.84, 1.86 and 1.90 Å; nearest metal In at 2.93 Å", "from_the_defect_Å": 1.99, "in_the_perfect_film": "O at 1.86, 1.87, 1.91, 1.99 and 2.02 Å; nearest metal Ga at 2.83 Å", "moved_from_there_Å": 0.18, "initial-state_shift_in_r²SCAN_eV": 0.1, "of_which_the_change_from_the_perfect_film_eV": 0.45, "shift_with_the_hole_eV": {"r²SCAN": 0.16, "LAK": 0.14, "HSE06": 0.16}}], "other_atoms_within_4_Å": {"columns": "the atom (and its neighbours), its distance from the defect in Å, its initial-state shift in r²SCAN, and the change in that from the perfect film, in eV", "rows": ["Ga 48 (4 O) 1.73 0.45 0.41", "O 137 (Ga3) 2.16 -0.10 0.50", "O 164 (Ga3) 2.50 1.20 0.45", "O 135 (InGa2) 2.51 -0.03 0.45", "In 18 (5 O) 2.54 0.55 0.27", "O 112 (InGa2) 2.64 0.14 0.19", "O 123 (Ga4) 2.73 0.68 0.16", "O 114 (In2Ga) 2.98 0.11 -0.16", "Ga 34 (5 O) 2.99 0.02 0.18", "Ga 51 (6 O, was 5 O) 3.04 -0.20 -0.22", "O 170 (InGa2) 3.34 0.49 -0.13", "O 166 (InGa3) 3.48 -0.12 -0.03", "O 144 (InGa2) 3.64 0.33 0.01", "Ga 38 (4 O) 3.68 0.21 0.04", "Ga 28 (6 O) 3.71 -0.08 0.09", "In 16 (6 O) 3.77 0.08 -0.10", "O 84 (InGa2) 3.83 0.06 0.68", "Ga 44 (4 O) 3.84 0.20 0.06", "O 91 (InGa2) 3.85 -0.68 -0.12", "O 81 (In2Ga2) 3.86 0.10 0.41", "Ga 47 (5 O) 3.88 0.10 0.31", "O 174 (InGa3) 3.92 0.39 0.10"]}, "initial-state_shifts_in_r²SCAN_of_the_cell's_107_O": {"mean_change_from_the_perfect_film_of_the_14_within_4_Å_eV": 0.25, "greatest_eV": {"here": 1.2, "at_the_same_sites_in_the_perfect_film": 1.06}, "number_over_+0.8_eV": {"here": 2, "at_the_same_sites_in_the_perfect_film": 1}}, "rough_addition_to_the_shifts_beside_the_defect_if_it_were_alone,_with_no_background_or_free_carriers,_as_a_point_charge_in_the_film's_calculated_static_permittivity_eV": 0.4, "mean_seconds_for_one_hole_on_16_vCPUs,_with_the_last_two_starting_from_r²SCAN's_orbitals": {"the start in PBEsol": 270, "r²SCAN": 388, "LAK": 556, "HSE06": 2968}, "run_times": ["r²SCAN ground state, with core levels and field gradients, in VASP, 2 runs (179 to 180 atoms): 731 to 1,068 s each on 16 vCPUs (Intel Xeon).", "single points with a core hole in r²SCAN, then LAK, then HSE06, in VASP, 2 runs (179 atoms): 4,087 to 4,278 s each on 16 vCPUs (Intel Xeon).", "LAK ground state, with core levels and field gradients, in VASP (179 atoms): 1,094 s on 16 vCPUs (AMD EPYC).", "HSE06 ground state, with core levels and field gradients, in VASP (179 atoms): 3,480 s on 16 vCPUs (Intel Xeon)."]}